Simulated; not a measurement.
{"formula": "Na3RhCl6", "space_group": "P-31c", "property": "Seebeck coefficient against doping and temperature", "of": {"carriers": "holes"}, "method": {"name": "Boltzmann equation at a constant relaxation time, on HSE06's bands with spin–orbit coupling, as our own script fitted them to its levels and r²SCAN's", "program": "The DFT code and BoltzTraP2 26.3.1", "known_error": "In our only tests with gaps over 1 eV in r²SCAN, on three oxides and TiCoSb, whose gaps reach 2.2 eV, it fell short of all 14 measured coefficients, typically by a third. Our checks add no k-points between the lines that a note describes, so a value can occasionally be off by several times what they show, above all where many bands cross near an edge, as in a supercell."}, "notes": ["Each mass is that of one parabolic band with as many holes and the same conductivity or Seebeck coefficient.", "The values without an axis are for grains of all orientations side by side.", "While one sign of carrier conducts, the coefficient depends on how the relaxation time changes with energy, and not on its length. The second set of values has scattering in proportion to the density of states, which in doped crystals missed measurements by more, nearly always falling short, and sometimes had the wrong sign.", "Doping only moves the Fermi level in the static crystal's bands, which is crude at 10²¹ per cm³. Phonon drag and polarons are left out, and whether the crystal can be so doped or so heated isn't calculated.", "The remaining notes are on the crystal's structure and ground state.", "In our tests on compounds of Rh, Ir, Pd, Pt or Au with oxygen or a halogen, the gap in r²SCAN was typically 30 to 50% narrower than HSE06's, which may itself be too wide."], "caution": "Some of these results are doubtful; see the notes after them.", "values": {"net_doping_per_cm3": [1e+18, 1e+19, 1e+20, 1e+21], "seebeck_coefficient_microvolt_per_K": {"300 K": [775, 577, 378, 175], "600 K": [806, 608, 409, 207], "900 K": [835, 637, 438, 239]}, "seebeck_coefficient_with_scattering_by_density_of_states_microvolt_per_K": {"300 K": [801, 602, 404, 206], "600 K": [838, 640, 441, 240], "900 K": [859, 661, 462, 262]}, "seebeck_coefficient_by_axis_microvolt_per_K": {"a": {"300 K": [782, 584, 385, 182], "600 K": [805, 606, 408, 204], "900 K": [829, 631, 432, 232]}, "c": {"300 K": [758, 559, 360, 156], "600 K": [810, 611, 413, 215], "900 K": [850, 652, 454, 257]}}, "conductivity_over_relaxation_time_1e18_per_ohm_m_s": {"300 K": [0.0018, 0.018, 0.18, 1.6], "600 K": [0.0012, 0.012, 0.12, 1.1], "900 K": [0.00092, 0.0092, 0.091, 0.86]}, "conductivity_over_relaxation_time_by_axis_1e18_per_ohm_m_s": {"a": {"300 K": [0.0019, 0.019, 0.19, 1.8], "600 K": [0.0013, 0.013, 0.13, 1.2], "900 K": [0.00099, 0.0099, 0.098, 0.92]}, "c": {"300 K": [0.0016, 0.016, 0.16, 1.3], "600 K": [0.00096, 0.0095, 0.095, 0.87], "900 K": [0.00078, 0.0078, 0.078, 0.74]}}, "fermi_level_below_the_valence_band_top_eV": {"300 K": [-0.2, -0.14, -0.08, -0.01], "600 K": [-0.43, -0.31, -0.19, -0.06], "900 K": [-0.66, -0.48, -0.31, -0.12]}, "conductivity_mass_in_electron_masses": {"300 K": [16, 16, 16, 17], "600 K": [24, 24, 24, 26], "900 K": [31, 31, 31, 33]}, "seebeck_mass_in_electron_masses": {"300 K": [8.9, 8.9, 8.8, 7.7], "600 K": [5.6, 5.6, 5.6, 5.1], "900 K": [4.7, 4.7, 4.7, 4.5]}, "highest_power_factor_over_relaxation_time_1e10_W_per_m_K2_s": {"300 K": 5.1, "600 K": 4.7, "900 K": 4.9}, "doping_at_that_power_factor_per_cm3": {"300 K": 8e+20, "600 K": 1e+21, "900 K": 1e+21}, "seebeck_coefficient_at_that_power_factor_microvolt_per_K": {"300 K": 196, "600 K": 207, "900 K": 239}, "gap_of_these_bands_eV": 3.58}, "structure": {"cell": {"a": 6.807, "c": 11.957}, "sites": [["Na", "2a", 0, 0, 0.25], ["Na", "4f", "1/3", "2/3", 0.5414], ["Rh", "2c", "1/3", "2/3", 0.25], ["Cl", "12i", 0.0573, 0.3801, 0.1343]], "relaxed_in": "r²SCAN", "starting_structure": "a calculated one from the Open Quantum Materials Database"}, "ground_state": {"method": "r²SCAN", "program": "dft", "energy_above_hull_meV_per_atom": 11, "magnetic_order": "none"}, "notes_on_the_results": {"notes": ["The holes are so heavy that they may hop rather than move in bands, which the calculation assumes.", "The bands are r²SCAN's, corrected by a fit to HSE06's own levels at 29 k-points. Near the edges the fit misses a point that is left out of it by about 2 meV, on average.", "The bands have a gap of 3.58 eV, against a gap of 2.20 eV in r²SCAN with spin–orbit coupling.", "Within 0.3 eV of their top, the valence bands have maxima at M (one valley), at L (3 valleys, 0.02 eV lower), at M (one valley, 0.17 eV lower), at a point near k = (0.33, 0.33, 0.17) (2 valleys, 0.27 eV lower) and further off at other points. Here k is in the reciprocal axes of the conventional cell. Valleys with a barrier of under 15 meV between them count as one. Where two bands cross, the interpolation can make the crossing look like a valley.", "The sums count the calculated bands' states within 1.2 eV of the band edges, with BoltzTraP2's limit on the Fermi function's argument (fd._FD_XMAX) set to 60. For the second set, our script finds the mean squared velocity at each energy in bins of 0.005 meV, on up to eight randomly shifted k-meshes.", "BoltzTraP2 interpolated the bands from 187 k-points that symmetry leaves distinct, and misses further points near the edges by about 1 meV. The crystal's lattice planes lie up to 12.0 Å apart, so each k-point near a band edge was put on a line of 16 across the zone, at right angles to those planes. As a check, the sums were repeated with lines of half as many, and with a Fourier series that is smoother from one line to the next, each time with other random shifts. That changes the given tables of Seebeck coefficients and conductivities by 5% or less, with a coefficient's size taken as at least 86 μV/K and at most 500.", "The highest power factor is sought among the dopings of 10¹⁷ to 10²¹ per cm³ that give the coefficient the carriers' own sign, and leave the Fermi level within 0.5 eV of the gap. At 600 and 900 K it is still rising at one of those limits."]}, "run_times": {"this_property": ["r²SCAN+SOC single point with band energies, 3 runs (20 atoms, 32 k-points): from 14 s (bands at 4 k-points) to 51 s (bands at 18 k-points) on 16 vCPUs (Intel Xeon), summing to 1.8 min.", "Gaussian-process model of a hybrid's correction to the bands, 3 runs: 1 s each on 4 vCPUs (Intel Xeon), summing to 3 s.", "HSE06+SOC single point with band energies, 3 runs (20 atoms, 12 k-points, light settings): from 1.9 min (bands at 7 k-points) to 4.4 min (bands at 9 k-points) on 32 vCPUs (Intel Xeon), summing to 9.6 min.", "r²SCAN+SOC single point with band energies, 2 runs (20 atoms, 32 k-points, bands at 82 k-points): 2.0 to 2.1 min each on 16 vCPUs (Intel Xeon).", "BoltzTraP2, band interpolation and Boltzmann transport, 3 runs (20 atoms, 21 bands): from 25 s (95 irreducible k-points) to 35 s (187 irreducible k-points) on 4 vCPUs (AMD EPYC), summing to 89 s.", "BoltzTraP2, band interpolation and search for valleys (20 atoms, 21 bands, 29 irreducible k-points): 3 s on 4 vCPUs (AMD EPYC).", "Together these used 6.8 vCPU-hours."]}}